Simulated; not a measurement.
{"formula": "Y3CrAl3Si2", "space_group": "P-62m", "property": "relaxed structure and formation energy", "method": {"name": "r²SCAN", "program": "dft", "known_error": "On magnetic metals in our tests, it missed measured formation enthalpies by 0.08 eV per atom and volumes by 2% on average. Its competing phases and elements may have used any of our builds. Put on one zero, their energies agreed within 0.13 meV per atom in nine of ten, but about one magnetic run in fifty ended in another state."}, "notes": ["A learned potential took the relaxation's first steps, and DFT finished it. No distortion of lower symmetry was looked for, except any that an order of spins or orbitals brings, so the crystal may be unstable against one.", "The hull is built from a list of measured and predicted phases of these elements, in the same method. Most of those were relaxed by a learned potential and then loosely by DFT, which in a few left the potential's cell as it was.", "In our tests the cohesive energies of 22 transition metals missed by 0.4 eV per atom on average, and a compound carries its elements' errors in proportion.", "The states at the Fermi level are averaged over about 0.1 eV.", "Our list of phases has no other structure of this formula, so none was compared.", "r²SCAN puts the magnetic metals Cr, Fe and Co too low in energy beside many of their compounds, so one that has been made can seem unstable, most of all where that element is among its competing phases. In our tests, the formation energies of CoSb, Co₂P, Zr₂Co, HfCo₂, FeGe, FeSi and Cr₃Si lay about 0.1 to 0.2 eV per atom above measured ones, but those of Pt's alloys with Cr or Fe (CrPt₃, FePt, FePt₃ and Fe₃Pt) lay about as far below.", "r²SCAN can give a metal moments that are too large, or that the real one lacks, and can choose the wrong order."], "caution": "Some of these results are doubtful; see the notes after them.", "values": {"formation_energy_eV_per_atom": -0.634, "energy_above_hull_meV_per_atom": 14, "cohesive_energy_eV_per_atom": 4.63, "band_gap_eV": 0.0, "states_at_fermi_level_per_eV_per_atom": 0.27, "unenhanced_sommerfeld_coefficient_mJ_per_K2_per_mol_of_atoms": 0.64, "density_g_per_cm3": 4.29, "volume_Å3_per_atom": 19.6, "magnetic_order": "antiferromagnetic", "kind_of_order_is_decided_in_this_method": false, "net_moment_μB_per_formula_unit": 0.0, "dimensions_of_bonding": 3, "is_polar": false, "nearest_neighbours_Å": {"Al–Si": 2.68, "Cr–Al": 2.71, "Y–Cr": 2.88}, "neighbours": {"Y": "1 Cr at 2.88 Å, 4 Si at 2.98 Å, 6 Al (2 at 3.18 and 4 at 3.29 Å) and 4 Y at 3.59 Å", "Cr": "6 Al at 2.71 Å and 3 Y at 2.88 Å", "Al": "2 Si at 2.68 Å, 2 Cr at 2.71 Å, 2 Al at 2.88 Å and 6 Y (2 at 3.18 and 4 at 3.29 Å)", "Si": "3 Al at 2.68 Å and 6 Y at 2.98 Å"}, "shortest_distances_of_other_pairs_Å": {"Si–Si": 3.99}, "lowest_mixture_of_other_formulas": [{"formula": "YAl2", "space_group": "Fd-3m", "share_of_atoms": 0.5, "formation_energy_eV_per_atom": -0.581, "structure_is_from": "the Materials Project"}, {"formula": "YCr2Si2", "space_group": "I4/mmm", "share_of_atoms": 0.278, "formation_energy_eV_per_atom": -0.567, "structure_is_from": "the Materials Project"}, {"formula": "YSi", "space_group": "Cmcm", "share_of_atoms": 0.222, "formation_energy_eV_per_atom": -0.9, "structure_is_from": "the Materials Project"}], "energy_above_that_mixture_meV_per_atom": 14}, "structure": {"cell": {"a": 6.905, "c": 4.273}, "sites": [["Y", "3f", 0.4174, 0, 0], ["Cr", "1a", 0, 0, 0], ["Al", "3g", 0.759, 0, 0.5], ["Si", "2d", "1/3", "2/3", 0.5]], "relaxed_in": "r²SCAN", "before_relaxation": {"source": "a calculated one from the Alexandria database", "space_group": "P-62m", "cell": {"a": 6.924, "c": 4.248}, "sites": [["Y", "3f", 0.4166, 0, 0], ["Cr", "1a", 0, 0, 0], ["Al", "3g", 0.7607, 0, 0.5], ["Si", "2d", "1/3", "2/3", 0.5]]}}, "notes_on_the_results": {"notes": ["The formation energy is relative to hcp Y (ferromagnetic in r²SCAN, unlike the real metal; the moments lower that metal by about 40 meV per Y atom), antiferromagnetic bcc Cr, fcc Al and diamond Si.", "The magnetic order is undecided, since the lowest states are too close to rank with confidence.", "Its electrons could fill whole bands, but these overlap the next by at least 1.21 eV."]}, "run_times": {"relaxation_and_ground_state": ["The learned potential PET-OMat, first guess at the structure, which DFT may not use (9 atoms): 9 s on 4 vCPUs (Intel Xeon).", "r²SCAN single point, 6 runs (9 atoms, spin-polarised): from 14 s (96 k-points) to 28 s (588 k-points) on 4 vCPUs (AMD EPYC), summing to 1.9 min.", "r²SCAN single point, 8 runs (spin-polarised): from 11 s (18 atoms, 180 k-points, light settings) to 57 s (36 atoms, 108 k-points, light settings) on 16 vCPUs (AMD EPYC), summing to 3.2 min.", "r²SCAN relaxation, 2 runs (spin-polarised, 5 steps): 15 s (9 atoms, 324 k-points) and 17 s (18 atoms, 112 k-points) on 16 vCPUs (AMD EPYC).", "r²SCAN single point with band energies (18 atoms, 384 k-points, bands at 130 k-points, spin-polarised): 46 s on 16 vCPUs (AMD EPYC).", "Together these used 79 vCPU-minutes."]}}